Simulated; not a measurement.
{"material": "amorphous Si₆₃Ba₃₇ oxynitride with 51% N", "nominal_atomic_percent": {"Ba": 16.1, "N": 28.81, "O": 27.68, "Si": 27.41}, "how_its_cells_were_made": "The learned potential PET-MAD-S 1.6 cooled 6 melts of about 100 atoms (starting temperature 3600 to 4300 K) at 80 to 94 K/ps, with its pressure corrected to DFT's, to 45% of their starting temperature, and then to 300 K in a few ps. VASP, in r²SCAN+rVV10 without spin, then relaxed each glass's atoms and volume at 0 K. Springs kept the hot anions from pairing. So fast a quench leaves more disorder than a real glass has, and the composition may really crystallise or unmix.", "cell": "Number 5 of 6. One cell's values scatter about the glass's.", "atoms_in_the_cell": {"Ba": 16, "N": 28, "O": 28, "Si": 27}, "structure": {"method": "A learned potential's quench, last relaxed in r²SCAN+rVV10 by our DFT code.", "cubic_cell_side_angstrom": 11.62, "positions_angstrom": {"Ba": [[1.79, 0.68, 1.92], [1.46, 4.46, 4.2], [0.79, 0.85, 9.51], [10.88, 5.04, 10.02], [10.03, 9.23, 0.19], [9.92, 9.0, 7.94], [2.74, 3.98, 11.51], [1.85, 9.24, 4.78], [7.72, 3.15, 0.05], [5.46, 10.02, 7.17], [9.56, 3.21, 4.07], [9.05, 2.01, 7.84], [8.77, 7.51, 4.27], [4.73, 8.16, 1.13], [5.87, 4.39, 5.64], [4.83, 1.71, 8.89]], "N": [[7.51, 1.56, 5.76], [1.51, 4.18, 6.85], [11.35, 2.03, 5.9], [2.81, 7.87, 7.98], [4.76, 8.89, 4.25], [8.24, 5.58, 10.76], [4.49, 0.95, 6.37], [5.18, 1.98, 4.14], [1.53, 8.52, 1.57], [8.71, 4.83, 8.15], [7.83, 1.08, 3.03], [9.85, 1.64, 1.06], [7.49, 7.46, 8.77], [2.38, 8.24, 10.48], [5.77, 10.44, 2.1], [1.83, 5.59, 9.45], [5.74, 1.67, 1.29], [6.38, 11.09, 4.83], [7.27, 8.13, 11.59], [6.9, 3.77, 2.83], [3.62, 10.51, 9.27], [7.44, 10.12, 9.49], [10.94, 6.81, 0.95], [3.42, 6.66, 5.22], [5.84, 6.32, 3.59], [8.3, 6.13, 1.89], [2.17, 1.67, 4.51], [5.17, 8.18, 9.56]], "O": [[2.95, 3.23, 9.07], [5.36, 11.27, 11.17], [9.66, 10.81, 2.35], [3.08, 1.03, 10.95], [0.4, 2.82, 11.41], [10.52, 4.4, 6.3], [9.72, 6.98, 6.58], [1.86, 5.77, 1.74], [10.52, 5.58, 3.37], [7.81, 11.55, 0.45], [10.1, 4.22, 1.08], [3.8, 11.26, 3.94], [1.17, 11.23, 6.21], [9.67, 11.52, 9.86], [7.38, 1.31, 9.76], [3.76, 5.29, 7.56], [0.35, 2.83, 2.42], [0.04, 7.69, 9.16], [9.21, 11.07, 4.9], [10.86, 9.16, 4.13], [3.15, 10.25, 0.41], [0.65, 10.37, 11.29], [8.21, 5.19, 5.44], [5.28, 7.21, 7.01], [6.11, 5.39, 8.91], [11.27, 2.96, 8.46], [0.02, 0.11, 3.91], [6.1, 5.74, 0.92]], "Si": [[10.42, 10.66, 3.84], [7.87, 0.32, 4.58], [6.29, 2.2, 2.79], [6.92, 8.63, 10.02], [1.78, 9.31, 0.1], [5.84, 6.97, 8.54], [5.25, 10.4, 3.67], [9.28, 5.42, 6.67], [7.79, 5.75, 9.17], [3.62, 6.76, 6.89], [4.73, 7.27, 4.35], [10.02, 5.7, 1.85], [8.86, 0.54, 1.74], [5.91, 1.1, 5.48], [11.04, 2.81, 1.1], [0.82, 0.91, 5.3], [2.4, 4.51, 8.23], [6.03, 0.04, 1.0], [6.73, 5.39, 2.46], [0.9, 7.0, 1.44], [7.55, 6.51, 0.34], [3.54, 8.82, 9.33], [3.76, 11.19, 10.81], [1.6, 7.24, 9.25], [8.08, 11.52, 10.17], [0.08, 3.35, 6.93], [3.69, 1.12, 4.78]]}}, "density": {"method": "The volume that VASP's r²SCAN+rVV10 gave after the learned potential's quench.", "known_error": "It was 4% from the measured density (root mean square) in 45 oxide glasses and dense films.", "g_per_cm3": 4.02}, "thermal_conductivity": {"method": "Calculated by the harmonic theory of Allen and Feldman, in r²SCAN+rVV10 without spin, by our plane-wave PAW DFT code. That relaxed the cell's atoms again at its volume, to 0.003 eV/Å, and found its force constants by perturbation theory, at 500 eV and Γ. They were interpolated to 4×4×4 wavevectors, with the long-ranged forces of the Born charges. A mode's diffusivity sums its couplings to the others by the heat flux, and we gave that sum's delta function a Gaussian's standard deviation of 1.3 meV, which is four spacings of the lower half of the modes. The modes have Bose–Einstein statistics, and the structure is frozen at every temperature. Anharmonicity, the long free paths of sound waves, any electrons' heat and a film's interfaces are left out.", "known_error": "It usually reads low, and it failed its check on films. For about 55 bulk oxide glasses at room temperature, it gave a median 0.8 of the measured value, and 0.65 to 1.1 for eight in ten. About a quarter of those were measured as diffusivities, which we multiplied by our own heat capacities. For 19 oxide and nitride films the median was 0.8 too, but that range was 0.5 to 1.6, and it predicted the changes between one laboratory's films no better than assuming none. In–Zn and In–Ga–Zn oxides read 0.45 to 0.75, and no oxide of Hf or Zr could be checked. Other temperatures are nearly unchecked, and the cold values can be much lower still, as Si₃N₄'s was at 100 K.", "at_300_k_w_per_m_k": 0.531, "along_x_y_and_z_at_300_k_w_per_m_k": [0.548, 0.567, 0.478], "by_temperature_w_per_m_k": {"100 K": 0.28, "150 K": 0.375, "200 K": 0.443, "250 K": 0.494, "300 K": 0.531, "400 K": 0.581, "500 K": 0.612, "600 K": 0.632}}, "dielectric_response": {"method": "Perturbation theory in r²SCAN+rVV10 by our DFT code, on a shifted 2×2×2 mesh, with the ions' part from the harmonic modes at Γ. One soft mode can dominate that part in a cell.", "known_error": "These weren't themselves checked against measurements. In 356 oxide cells both constants were a median 2% above those of a method in VASP, whose static constant erred by about 25% against measured oxides. That one was 1.6 to 1.8 times too high for five of nine films with much La or Zr, and only 0.4 to 0.6 of the four highest measured constants, those of Nb₂O₅, SrTa₂O₆, LaLuO₃ and a bismuth borate.", "electronic_dielectric_constant": 3.4, "static_dielectric_constant": 11.8, "mean_born_charges_e": {"Ba": 2.67, "N": -2.34, "O": -2.02, "Si": 2.94}}, "run_times": ["r²SCAN+rVV10 relaxation, perturbation theory with a field and Allen–Feldman sums in our DFT code (99 atoms): 473 s on 16 vCPUs (AMD EPYC)."]}